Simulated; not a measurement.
{"formula": "Ga2ThBr6", "space_group": "Pnnm", "property": "orbital make-up of the electronic states", "method": {"name": "r²SCAN+rVV10, with Löwdin's projections of the states", "program": "our DFT code", "known_error": "In our tests on 61 crystals, our DFT code and VASP agreed within 0.05 eV on a centre and 1 point on a share nine times in ten, but another choice of orbitals often changes a share by 10 to 60% of itself, and typically moves a centre by 0.1 eV, or by 0.3 for an early metal's d and 0.7 for a metal's p."}, "notes": ["Our DFT code projects the states on free atoms' orbitals, made orthogonal by Löwdin's method, and our own script averages over energy, so counts and shares are approximate.", "A shell's centre is the mean energy of the middle 80% of its filled states, over all its element's atoms, and its marks are the means around their 10% and 90% points. Its count includes its share of the bonds, so a formally empty shell has one too.", "Energies are from the valence-band top, and states are counted down to −12 eV, or −17 for Ga 4s, Ga 4p, Th 6d and Br 4p. A shell may have gaps between its marks, so its centre is a mean and needn't be a level. Weight in a distant band can pull a mark far out, and the centre too.", "The shares of the highest filled and the lowest empty state are means over any states that are degenerate with them. Those within 0.3 eV can differ, since a flatter band nearby can outweigh that state.", "In reality the 5f states of Th are much changed by spin–orbit coupling and by correlation, which are left out, so their figures are only a rough guide.", "The rest of the states lies in shells that aren't named, such as most elements' outer s, or in no orbital, as between the atoms. Most metals' empty p shells aren't projected on, so their neighbours' counts and shares take in part of that weight.", "The d shell of Th is wide enough to take in part of the neighbours' states, so its weight in the filled states can be too high.", "The f shell of Th is empty in the free atom, so its count is mixed in from other states, and its weight in the filled states depends much on the projection.", "r²SCAN puts the empty f levels of Th too low, so their share of the lowest empty states can be too high.", "These states are calculated without spin–orbit coupling, which would split Br 4p, Th 5f and Th 6d.", "The remaining notes are on the crystal's structure and ground state.", "The gap of a halide in r²SCAN+rVV10 is typically 25 to 35% too narrow, by our tests."], "caution": "The crystal's structure or ground state is in some doubt; see the notes after the results.", "values": {"filled_shells": {"Ga 4s": {"electrons_per_atom": 1.9, "centre_eV": -3.18, "lower_mark_eV": -5.3, "upper_mark_eV": -0.5}, "Ga 4p": {"electrons_per_atom": 0.9, "centre_eV": null, "lower_mark_eV": null, "upper_mark_eV": -2.2}, "Th 6d": {"electrons_per_atom": 2.1, "centre_eV": null, "lower_mark_eV": null, "upper_mark_eV": -1.6}, "Th 5f": {"electrons_per_atom": 0.6, "centre_eV": -2.16, "lower_mark_eV": -3.0, "upper_mark_eV": -0.8}, "Br 4p": {"electrons_per_atom": 5.3, "centre_eV": -2.63, "lower_mark_eV": -4.0, "upper_mark_eV": -1.6}}, "shares_within_0.3_eV_of_the_valence_band_top_percent": {"Br 4p": 47, "Ga 4s": 44, "Th 5f": 4, "Th 6d": 3, "Ga 4p": 1, "the rest": 1}, "shares_within_0.3_eV_of_the_conduction_band_bottom_percent": {"Th 5f": 88, "Ga 4p": 6, "Br 4p": 2, "Th 6d": 2, "the rest": 2}, "shares_of_the_highest_filled_state_percent": {"Br 4p": 49, "Ga 4s": 44, "Th 5f": 5, "the rest": 1}, "shares_of_the_lowest_empty_state_percent": {"Th 5f": 88, "Ga 4p": 6, "Th 6d": 2, "Br 4p": 1, "the rest": 3}}, "structure": {"cell": {"a": 6.47, "b": 7.823, "c": 12.617}, "sites": [["Ga", "4e", 0, 0, 0.1669], ["Th", "2c", 0, 0.5, 0], ["Br", "4g", 0.2545, 0.2033, 0], ["Br", "8h", 0.2415, 0.6657, 0.1583]], "relaxed_in": "r²SCAN+rVV10", "starting_structure": "a calculated one from the Alexandria database"}, "ground_state": {"method": "r²SCAN+rVV10", "program": "our DFT code", "energy_above_hull_meV_per_atom": 98, "magnetic_order": "none"}, "notes_on_the_results": {"notes": ["Part of Ga 4p lies far down, among the s bands, which pull its lower mark down to −14.7 eV, and can pull its centre too, which comes out at −4.60 eV, so neither is given as a value.", "Part of Th 6d lies far down, among the s bands, which pull its lower mark down to −14.8 eV, and can pull its centre too, which comes out at −4.46 eV, so neither is given as a value.", "The remaining notes are on the crystal's structure and ground state.", "Another structure of this formula, one built by analogy with a form of In₂ThBr₆, in space group C2/c, lies 28 meV per atom below the crystal."]}, "run_times": {"this_property": ["Our DFT code, r²SCAN+rVV10 single point with density of states (18 atoms, 48 k-points, 315-point k-mesh for the density of states): 66 s on 16 vCPUs (Intel Xeon)."]}}